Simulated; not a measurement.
{"formula": "InIr2O6", "space_group": "P2_1/m", "property": "Mössbauer parameters", "of": {"nucleus": "193Ir"}, "method": {"name": "r²SCAN", "program": "dft", "known_error": "These runs use the DFT code's usual PAW data, as the ground state did."}, "notes": ["The hyperfine field rests on the calculated magnetic order, leaves out its orbital and dipolar parts, which can be as large, and isn't given as a value. It has hardly been tested at this nucleus, and may be several times off.", "Spin–orbit coupling is left out, which can move the gradients at and beside In and Ir. In our tests it moved some heavy elements' by next to nothing, and Bi's in Bi₂Se₃ by over half.", "The gradients are those of the magnetic state, whose order, uneven filling of the orbitals or slight distortion can give a site a gradient or an asymmetry that the structure's symmetry forbids.", "The remaining notes are on the crystal's structure and ground state.", "The ground state's band edges weren't searched for again with spin–orbit coupling, so its gap with that may be too wide. The ground state's two gaps alone don't show whether spin–orbit coupling has inverted the bands.", "The gap of an oxide of Zn, Cd, In or tetravalent Sn in r²SCAN is often half the real one.", "r²SCAN can choose the wrong magnetic order, or give one to a crystal that really has none."], "caution": "The crystal's structure or ground state is in some doubt; see the notes after the results.", "structure": {"cell": {"a": 4.738, "b": 8.922, "c": 4.893, "beta": 90.66}, "sites": [["In", "2e", 0.0108, 0.25, 0.2085], ["Ir", "4f", 0.4977, 0.0781, 0.7201], ["O", "2e", 0.2744, 0.25, 0.5684], ["O", "2e", 0.7132, 0.25, 0.8717], ["O", "4f", 0.2382, 0.5794, 0.5864], ["O", "4f", 0.2855, 0.077, 0.0597]], "relaxed_in": "r²SCAN", "starting_structure": "a calculated one from the Alexandria database"}, "values": {"sites": {"Ir": {"isomer_shift_mm_per_s": -0.44, "quadrupole_splitting_mm_per_s": -4.05, "Vzz_1e21_V_per_m2": -25.4, "asymmetry": 0.45, "Vzz_axis": "towards a neighbouring O", "contact_hyperfine_field_T": null}}}, "ground_state": {"method": "r²SCAN", "program": "dft", "energy_above_hull_meV_per_atom": 88, "magnetic_order": "antiferromagnetic"}, "notes_on_the_results": {"notes": ["The parameters are for atoms at rest. Velocities are for the γ ray of 73 keV. The splitting has the sign of eQVzz, for the ground level's tabulated quadrupole moment Q of +751 mb (Stone, IAEA, INDC(NDS)-0833, 2021).", "At Ir the calculation gives a contact hyperfine field of size 15.4 T.", "By Löwdin's projections in the DFT code, Ir's d orbitals hold 6.91 electrons, and dxy + dx²−y² − (dxz + dyz)/2 − dz² is −0.39, with z along the axis of Vzz. These counts move charge from anions to cations, so they compare only between sites with like neighbours, and to about 0.03 electron. A positive imbalance makes Vzz more positive, but uneven p orbitals, which aren't counted, often outweigh it.", "The isomer shift is against Ir metal, from the density at the nucleus by a straight line that is fitted to the measured shifts of 7 sites. So few sites make the known error itself unsure, and five of them are complex ions, which we calculated in salts of our own choice.", "The remaining notes are on the crystal's structure and ground state.", "The crystal's relaxation began in space group P-31m with 9 atoms in the primitive cell, and didn't keep that symmetry.", "The pattern of the opposed spins is in doubt, since the order that was lowest in rougher runs seems to lack a change of structure by which the ground state gained.", "Against the structure on which the magnetic orders were first compared, the lowest one's relaxation strains the crystal by up to 2.8% and shifts atoms by up to 0.21 Å."]}, "run_times": {"this_property": ["r²SCAN single point with electric field gradients (36 atoms, 96 k-points, spin-polarised): 41 s on 16 vCPUs (Intel Xeon).", "r²SCAN single point (36 atoms, 96 k-points, spin-polarised): 46 s on 16 vCPUs (AMD EPYC).", "Together these used 23 vCPU-minutes."]}}